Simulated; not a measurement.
{"material": "amorphous As₂₂Ga₁₈S₆₀", "nominal_atomic_percent": {"As": 22.0, "Ga": 18.0, "S": 60.0}, "how_its_cells_were_made": "A learned potential (a NEP) cooled 6 melts of about 100 atoms (starting temperature 1200 K) at 0.7 K/ps, under 0.3 GPa, and another, PET-MAD, annealed them. VASP, in r²SCAN+rVV10 without spin, then relaxed each glass's atoms and volume at 0 K. The melts were cooled under a load, which was chosen to bring six trial glasses near their measured densities. So fast a quench leaves more disorder than a real glass has, and the composition may really crystallise or unmix.", "cells": 6, "density": {"method": "The volume that VASP's r²SCAN+rVV10 gave after the learned potential's quench.", "known_error": "It was about 4% under the measured density in 32 chalcogenide glasses and films.", "g_per_cm3": 3.19}, "thermal_conductivity": {"method": "Calculated by the harmonic theory of Allen and Feldman, in r²SCAN+rVV10 without spin, by our plane-wave PAW DFT code. That relaxed each cell's atoms again at its volume, to 0.003 eV/Å, and found its force constants by perturbation theory, at 420 eV and Γ. They were interpolated to 4×4×4 wavevectors, with the long-ranged forces of the Born charges. Those forces are left out in cells 2, 3, 4 and 6, where the filled and empty levels at that k-point, which may be a defect's, lie within 0.5 eV, and the levels there are smeared by 0.05 eV. A mode's diffusivity sums its couplings to the others by the heat flux, and we gave that sum's delta function a Gaussian's standard deviation of 0.56 to 0.58 meV, which is four spacings of the lower half of the modes. The modes have Bose–Einstein statistics, and the structure is frozen at every temperature. Anharmonicity, the long free paths of sound waves, any electrons' heat and a film's interfaces are left out.", "known_error": "It usually reads low, and it failed its check on changes. For about 35 chalcogenide glasses and films at room temperature, it gave a median of about 0.75 of the measured value, and 0.6 to 1.15 for eight in ten. Most bulk selenides read about 0.7, as did Ge₂Sb₂Te₅, the best-measured film, while one laboratory's films and two Te-rich glasses mostly read high. It followed the changes among bulk Ge–Ga–Se glasses, but among like tellurides it did worse than assuming none. Other temperatures are unchecked, and many such glasses soften or crystallise below 600 K.", "numerical_tests": "In tests on about ten chalcogenide cells, another k-point moved the value at 300 K by up to 4%, and the recommended 500 eV by about 1% at most. Leaving out the Born charges' forces lowered it by 2 to 6%. VASP's force constants, with our own sum, gave 7% more in one cell. Twice the atoms moved GeSe₂'s by −1 ± 3%.", "at_300_k_w_per_m_k": 0.231, "its_standard_error_over_the_cells": 0.005, "by_cell_at_300_k_w_per_m_k": {"1": 0.248, "2": 0.213, "3": 0.22, "4": 0.233, "5": 0.238, "6": 0.23}, "thermal_diffusivity_at_300_k_mm2_per_s": 0.156, "by_temperature_w_per_m_k": {"100 K": 0.185, "150 K": 0.208, "200 K": 0.22, "250 K": 0.226, "300 K": 0.231, "400 K": 0.235, "500 K": 0.237, "600 K": 0.239}}, "minimum_thermal_conductivity": {"method": "Cahill and Pohl's formula, for comparison, with the speeds of sound from Voigt's averages of VASP's r²SCAN+rVV10 elastic constants. For those a learned potential proposed how the ions follow a strain.", "known_error": "It reads high. For about 35 chalcogenides, the value at 300 K was a median 1.3 times the measured one, and 1.1 to 2.1 for eight in ten. Such cells' Young's moduli average about 14% under the measured ones, so the speeds are probably a little low.", "longitudinal_and_transverse_speeds_km_per_s": [3.06, 1.71], "at_300_k_w_per_m_k": 0.41, "at_high_temperature_w_per_m_k": 0.42}, "thermodynamics": {"method": "Our harmonic sums over the same r²SCAN+rVV10 modes of our DFT code, at constant volume.", "known_error": "They weren't checked against measurements. They leave out anharmonicity, expansion, the glass transition and the configurational entropy.", "heat_capacity_j_per_g_k": {"100 K": 0.278, "150 K": 0.364, "200 K": 0.415, "250 K": 0.446, "300 K": 0.465, "400 K": 0.486, "500 K": 0.497, "600 K": 0.503}, "vibrational_entropy_at_300_k_j_per_k_and_mole_of_atoms": 32.1, "zero_point_energy_mev_per_atom": 38.9}, "vibrations": {"method": "Our sums over the same harmonic r²SCAN+rVV10 modes and Allen–Feldman diffusivities of our DFT code, with the cells pooled. A participation ratio is 1 where all atoms share a mode's energy equally.", "known_error": "They weren't checked against measurements. In four cells of various glasses, VASP's wavenumbers agreed within about 5 cm⁻¹ (root mean square). So small a cell describes the lowest band poorly, and overstates a localised mode's participation ratio.", "columns": ["per cent of the modes", "their mean diffusivity in mm²/s", "per cent of the conductivity at 300 K", "their mean participation ratio at Γ", "per cent of the infrared intensity at Γ, by the Born charges of cells 1 and 5"], "by_wavenumber_per_cm": {"0 to 50": [7.4, 0.472, 25.0, 0.43, 0.4], "50 to 100": [17.9, 0.268, 34.0, 0.45, 2.5], "100 to 150": [18.1, 0.171, 21.5, 0.41, 6.0], "150 to 200": [11.0, 0.076, 5.7, 0.27, 5.7], "200 to 250": [4.4, 0.016, 0.5, 0.07, 7.4], "250 to 300": [7.6, 0.038, 1.8, 0.1, 24.8], "300 to 350": [14.1, 0.074, 6.1, 0.23, 28.7], "350 to 400": [14.6, 0.061, 4.9, 0.2, 20.3], "400 to 450": [4.4, 0.026, 0.6, 0.09, 3.8], "450 to 500": [0.3, 0.0, 0.0, 0.02, 0.1], "500 to 550": [0.1, 0.0, 0.0, 0.02, 0.1]}}, "run_times": ["r²SCAN+rVV10 relaxation, perturbation theory with a field and Allen–Feldman sums in our DFT code, 2 runs (100 atoms): 1,903 to 2,252 s each on 16 vCPUs (AMD EPYC).", "r²SCAN+rVV10 relaxation, perturbation theory and Allen–Feldman sums in our DFT code, 4 runs (100 atoms): 727 to 2,436 s each on 16 vCPUs (AMD EPYC, Intel Xeon)."]}